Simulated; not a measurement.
{"formula": "HgVSbCl6", "space_group": "P312", "property": "band gap", "method": {"name": "HSE06, without phonons or spin–orbit coupling, but for the values that name the coupling", "program": "dft", "known_error": "In our tests on 44 magnetic insulators of 3d metals, HSE06 missed the measured gap, mostly an edge of absorption, by 0.7 eV on average, and was usually too wide."}, "notes": ["The least direct gap is taken within one spin.", "HSE06's band edges were sought on its k-mesh, at points where the ground state's bands lie at or near their edges, and where its own levels pointed to a narrower gap. So a place that symmetry doesn't fix is usually taken from those bands, and is only rough.", "HSE06 can hold up moments and open a false gap in a compound that is really a metal, as many with one d electron or a mixed valence are.", "That is with the moments along c, and is only an estimate, since a magnet's band edges may be other states in the two methods.", "Coordinates of k are in the reciprocal axes of the conventional cell.", "The remaining notes are on the crystal's structure and ground state.", "r²SCAN+U+rVV10 can choose the wrong magnetic order, or give one to a crystal that really has none."], "caution": "Some of these results are doubtful; see the notes after them.", "structure": {"cell": {"a": 6.466, "c": 8.277}, "sites": [["Hg", "1a", 0, 0, 0], ["V", "1d", "1/3", "2/3", 0.5], ["Sb", "1f", "2/3", "1/3", 0.5], ["Cl", "6l", 0.0295, 0.3678, 0.6696]], "relaxed_in": "r²SCAN+U+rVV10 (U = 1 eV on V)", "starting_structure": "a calculated one from the Alexandria database"}, "values": {"band_gap_eV": 1.43, "gap_type": "indirect", "valence_top_at": "A", "conduction_bottom_at": "near k = (0.67, −0.33, 0.13)", "least_direct_gap_eV": 1.47, "least_direct_gap_at": "near k = (0.67, −0.33, 0.13)", "band_gap_with_spin_orbit_eV": 1.43, "sizes_of_the_largest_moments_within_atomic_spheres_μB": {"V": 1.77}}, "ground_state": {"method": "r²SCAN+U+rVV10", "program": "dft", "energy_above_hull_meV_per_atom": 150, "band_gap_eV": 0.62, "band_gap_with_spin_orbit_eV": 0.62, "magnetic_order": "ferromagnetic", "kind_of_order_is_decided_in_this_method": false}, "notes_on_the_results": {"notes": ["Those differ slightly, which adds to the error of any difference between the runs, and can by itself fail a check.", "Both edges belong to the majority spin.", "HSE06's state is the lower of two that were found with the d or f orbitals filled differently, by 50 meV per atom.", "Spin–orbit coupling doesn't change the gap in r²SCAN+U+rVV10 on this structure, and so is taken not to change HSE06's.", "The remaining notes are on the crystal's structure and ground state.", "The crystal's strongest bonds, judged by their lengths, formed layers before its relaxation, and now form a three-dimensional network.", "The magnetic order is undecided, since the lowest states are too close to rank with confidence."]}, "run_times": {"this_property": ["HSE06 single point with band energies (9 atoms, 24 k-points, bands at 2 k-points, spin-polarised): 3.4 min on 16 vCPUs (Intel Xeon).", "PBEsol+U single point, 4 runs (9 atoms, 12 k-points, spin-polarised): 6 to 13 s each on 4 vCPUs (Intel Xeon), summing to 41 s.", "PBEsol+U search for the lowest filling of the orbitals (9 atoms, 12 k-points, spin-polarised, light settings): 2.4 min on 4 vCPUs (Intel Xeon).", "HSE06 single point with band energies (9 atoms, 24 k-points, bands at 2 k-points, spin-polarised): 71 s on 16 vCPUs (Intel Xeon).", "Together these used 86 vCPU-minutes."]}}